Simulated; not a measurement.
{"step": "Al(CH3)3I* → Al(CH3)2I* + CH3*", "face": "η₂-CuAl(001)", "about": "Part of a network of reactions for the thermal atomic layer deposition of CuAl on itself. The slab was cut from the crystal at rev-vdW-DF2's lattice (a = 12.064, b = 4.085, c = 6.914 Å), and is 11.3 Å thick, with its lowest 70% of atoms held and Al and Cu outermost. That cell is monoclinic, with β = 124.9°. In rev-vdW-DF2 it had the lowest surface energy of 43 endings of 6 low-index faces that aren't polar, each in its smallest cell, at chemical potentials midway between those of the film's equilibria with its two neighbouring solids. In rev-vdW-DF2's tests of this slab with Cl, CO and an adatom, a finer k-mesh than the energies' moved an energy of adsorption by up to 0.02 eV (1.6%), a wider cell (where the site was the same) by 0.01 eV (1.1%), and more held layers by 0.05 eV (3.6%), where the percentages are of those energies' mean size. The film is taken to be this form of the crystal, though it may grow in another, or be amorphous.", "method": "Plane-wave PAW DFT in our DFT code. rev-vdW-DF2 made the structures and vibrations, from starts that learned potentials proposed, and r²SCAN+rVV10, optB88-vdW and RPBE are single points on those structures. optB88-vdW is close kin to rev-vdW-DF2, so their agreement shows little, and RPBE has no dispersion, so it binds large fragments too weakly. A star marks what is adsorbed. Each fragment is alone in its cell on a clean face, where a film that grows is crowded and rough. Energies are electronic, with no zero-point energy unless they say so. The slab is Al60Cu55, with its lowest 80 atoms held, in a cell of 1.23 nm² by 30 Å, with a dipole correction. Its k-mesh is 2×2 shifted for structures and 3×3 shifted for energies, which are extrapolated from a Gaussian smearing of 0.2 eV. Each energy had a search for lower electronic states. rev-vdW-DF2's also tested for a magnet, and the other methods have spin only where it found one. Wavenumbers are with the slab held still, so by the reduced mass the stretch of a bond to one of its atoms is too low, by up to about half where that atom is much the lighter. Reactants and products are each at their lowest found, and apart, from runs that aren't among those timed here. Atoms count as bonded within 1.22 times the sum of their covalent radii plus 0.1 Å, and hollows of different stacking aren't told apart.", "search": "The learned potential PET-MAD began 18 scans and 40 guesses with the bonds half made, and refined the lowest, which it also tried at 24 other places. Another learned potential climbed from 32 copies of the lowest tops. DFT tried 3 of the lowest paths, and a lower one may exist. Moves between sites and conformers are taken to be faster than the step. One calculator jumped between all these structures, which is the likely cause of any warning on its trajectory's energy.", "known_errors": ["Against 15 barriers of small molecules on Ru, Rh, Ir and NiAl, derived from measurements (three are those of functionals that match molecular beams, one of them RPBE), the mean absolute error was 0.41 eV (46% of the mean size) in rev-vdW-DF2, 0.50 (55%) in r²SCAN+rVV10, 0.35 (39%) in optB88-vdW and 0.16 (18%) in RPBE. On average rev-vdW-DF2 put the 7 from the gas 0.56 eV (77%) too low, the 5 splittings on the surface 0.29 eV (31%) too low and the 3 recombinations 0.28 eV (22%) too high. In rev-vdW-DF2, 29 differences between them of over 0.2 eV (0.87 on average) were 58% off, and 86% had the right sign. So rev-vdW-DF2 missed our pass mark (0.2 eV and 25%, with differences under 50% off and 85% right in sign). RPBE met it. Trends between faces are barely tested. No measured case had a halogen, a precursor or a large ligand, or was on Mo or a silicide.", "In all 26 whole reactions that were checked against tabulated enthalpies (of metal halides, carbonyls and RuO₄), all four methods put the way from the gaseous precursor to the film too far uphill, by a mean 1.6 to 1.9 eV a molecule (47% to 57% of the mean size). Their spread doesn't show this error, and how it's shared among the steps is unknown.", "A random 162 steps were searched again on PET-MAD alone, about three times as hard and from another seed. In rev-vdW-DF2 its top was over 0.1 eV lower (about 14% of a typical barrier) in 24, and that much higher in 11. Only 10 of the lower ones were converged saddles that lead to the products, and those were at most 0.5 eV lower.", "As a test of the program alone, VASP made r²SCAN+rVV10 single points on the same structures for 1099 steps of smaller fragments without spin. Its barriers differed from our DFT code's by a mean 0.004 eV (0.6% of their mean size), and by at most 0.03."], "outcome": "The top is a saddle that was converged on DFT's forces, with a negative curvature along its mode. DFT relaxations from its two sides gave the structures before and after it. Those could stop at 0.05 eV/Å, so either may be a shelf and no true minimum.", "top_above_the_reactants_eV": {"rev-vdW-DF2": 0.36, "r²SCAN+rVV10": 0.46, "optB88-vdW": 0.33, "RPBE": 0.29, "range": "0.17 eV, 47% of their mean size (0.13 eV without RPBE)"}, "reaction_energy_eV": {"rev-vdW-DF2": -0.76, "r²SCAN+rVV10": -0.75, "optB88-vdW": -0.75, "RPBE": -0.6, "range": "0.16 eV, 22% of their mean size (0.01 eV without RPBE)", "signs": "agree"}, "rates": {"about": "By transition-state theory, at kT/h over the highest in free energy of the top and the two sides, with no tunnelling, diffusion or count of equivalent paths. Where two fragments meet, a constant is per site, and is to be multiplied by both coverages. The adsorbate's atoms vibrate harmonically on a rigid slab, with imaginary modes and those under 50 cm⁻¹ raised to that, which understates the entropy of what is loosely bound.", "°C": [200, 300, 400], "forward": {"rev-vdW-DF2_zero_point_change_to_the_top_eV": -0.02, "rev-vdW-DF2_prefactor_over_the_top_at_300_°C_per_s": "1.5e+13", "log10_rate_constant_per_s": {"rev-vdW-DF2": [9.6, 10.2, 10.7], "r²SCAN+rVV10": [8.5, 9.3, 9.9], "optB88-vdW": [9.9, 10.5, 10.9], "RPBE": [10.3, 10.8, 11.2], "range": [1.8, 1.5, 1.3], "range_without_RPBE": [1.4, 1.2, 1.0]}}, "backward": {"rev-vdW-DF2_zero_point_change_to_the_top_eV": 0.0, "rev-vdW-DF2_prefactor_over_the_top_at_300_°C_per_s": "2.3e+13", "log10_rate_constant_per_s": {"rev-vdW-DF2": [1.4, 3.5, 5.0], "r²SCAN+rVV10": [0.4, 2.7, 4.3], "optB88-vdW": [1.8, 3.9, 5.3], "RPBE": [3.8, 5.5, 6.7], "range": [3.4, 2.8, 2.4], "range_without_RPBE": [1.4, 1.2, 1.0]}}}, "in_rev-vdW-DF2": {"apart": {"Al(CH3)3I*": "C to 1 Al; I to 1 Al", "Al(CH3)2I*": "Al to 1 Al and 1 Cu; C to 1 Al; I to 1 Al", "CH3*": "C to 1 Al"}, "along_the_path": {"before": {"eV_against_the_top_on_the_structures_mesh": -0.28, "parting_Al1–C10_Å": 2.33, "bonded": "C to 1 Al; I to 1 Al"}, "top": {"eV_against_the_top_on_the_structures_mesh": 0.0, "parting_Al1–C10_Å": 3.56, "bonded": "C to 1 Al; I to 1 Al"}, "after": {"eV_against_the_top_on_the_structures_mesh": -1.06, "parting_Al1–C10_Å": 3.84, "bonded": "Al to 2 Al and 1 Cu; C to 1 Al (×2); I to 1 Al"}}, "at_the_top": {"bonds_to_the_slab_Å": {"C10–Al(s)": [2.0], "I14–Al(s)": [3.05]}, "own_bonds_Å": {"Al1–C2": 1.95, "Al1–C6": 1.95, "Al1–I14": 2.58}, "bader_charge_e": -0.77, "bader_charges_e": {"Al1": 2.17, "C2": -0.76, "C6": -0.74, "C10": -0.68, "I14": -0.75}, "work_function_eV": {"clean": 4.09, "with_it": 3.64}, "largest_move_of_a_slab_atom_Å": 0.38, "wavenumbers_cm-1": "44i 12 22 37 48 70 96 105 113 121 128 132 141 162 266 468 566 583 590 613 631 671 706 722 1140 1172 1185 1384 1388 1392 1395 1398 1402 2897 2918 2934 2972 2987 2992 3002 3004 3038", "structure_Å": "Al1 0.00 0.00 3.86; C2 -0.51 -1.81 3.35; H3 0.30 -2.33 2.81; H4 -0.75 -2.39 4.26; H5 -1.40 -1.82 2.71; C6 -0.73 1.03 5.35; H7 -0.52 2.10 5.26; H8 -0.29 0.67 6.29; H9 -1.82 0.90 5.42; C10 -1.62 2.73 2.25; H11 -2.14 3.68 2.46; H12 -2.07 1.97 2.92; H13 -0.56 2.87 2.51; I14 2.22 0.93 2.94; Al(s) -1.87 2.18 0.35; Al(s) 1.57 0.04 0.10"}}, "run_times": ["a search for a fragment's poses with the learned potential PET-MAD (129 atoms): 996 s on 16 vCPUs (AMD EPYC).", "a search for a step's saddles with the learned potential PET-MAD (129 atoms): 1,686 s on 16 vCPUs (Intel Xeon).", "rev-vdW-DF2 search for a saddle and its ends in our DFT code, with the learned potential PET-MAD choosing the steps, 2 runs (129 atoms): 1,717 to 3,162 s each on 16 vCPUs (AMD EPYC, Intel Xeon).", "rev-vdW-DF2 relaxation of a slab in our DFT code (115 atoms): 109 s on 16 vCPUs (Intel Xeon).", "rev-vdW-DF2 single point on a slab in our DFT code, with a search for lower electronic states, 3 runs (115 to 129 atoms): 36 to 997 s each on 16 vCPUs (AMD EPYC, Intel Xeon).", "r²SCAN+rVV10 single point on a slab in our DFT code, with a search for lower electronic states, 2 runs (115 to 129 atoms): 210 to 228 s each on 16 vCPUs (AMD EPYC).", "optB88-vdW single point on a slab in our DFT code, with a search for lower electronic states, 2 runs (115 to 129 atoms): 98 to 135 s each on 16 vCPUs (AMD EPYC, Intel Xeon).", "RPBE single point on a slab in our DFT code, with a search for lower electronic states, 2 runs (115 to 129 atoms): 85 to 108 s each on 16 vCPUs (AMD EPYC, Intel Xeon).", "searches for saddles and their ends with a learned potential, and not DFT (129 atoms): 36 s on one shared H100.", "rev-vdW-DF2 force constants of an adsorbate by finite differences in our DFT code, 3 runs (129 atoms): 817 to 1,503 s each on 16 vCPUs (AMD EPYC, Intel Xeon)."]}